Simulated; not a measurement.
{"formula": "Rb2NiMnS4", "space_group": "Fddd", "property": "altermagnetism and spin splitting", "method": {"name": "r²SCAN+rVV10", "program": "dft", "known_error": "Its classing of a given order agreed with a second analysis for all 137 antiferromagnets in our tests, so it is as sure as the calculated order and structure."}, "notes": ["The remaining notes are on the crystal's structure and ground state.", "Without a U, r²SCAN+rVV10 can turn an insulating sulfide or selenide with moments into a metal, as r²SCAN did GaV₄S₈ in our tests, though most such metals had no gap in HSE06 either.", "r²SCAN+rVV10 can give a metal moments that are too large, or that the real one lacks, and can choose the wrong order."], "structure": {"origin_choice": 2, "cell": {"a": 5.416, "b": 12.986, "c": 23.162}, "sites": [["Rb", "16g", 0.125, 0.125, 0.3027], ["Ni", "8a", 0.125, 0.125, 0.125], ["Mn", "8b", 0.125, 0.125, 0.625], ["S", "32h", 0.1223, 0.281, 0.8224]], "relaxed_in": "r²SCAN+rVV10", "starting_structure": "a calculated one from the Alexandria database"}, "values": {"is_altermagnet": false, "largest_spin_moment_within_a_sphere_μB": 2.73}, "ground_state": {"method": "r²SCAN+rVV10", "program": "dft", "energy_above_hull_meV_per_atom": 54, "magnetic_order": "antiferromagnetic"}, "notes_on_the_results": {"notes": ["In the calculated order, spins are opposed in all of the Mn–Ni pairs at 2.71 Å. The real crystal's pattern can be another.", "It isn't an altermagnet, since an inversion takes one spin's atoms to the other's, which makes the two spins' bands the same at every k-point. None of the orders that were searched is one."]}}